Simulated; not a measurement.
{"formula": "CrV2(PO4)3", "space_group": "C2/c", "property": "relaxed structure and formation energy", "method": {"name": "r²SCAN+U (U = 1 eV on Cr and 1 eV on V)", "program": "dft", "known_error": "On oxides and halides with a U in our tests, it missed measured formation enthalpies by 0.03 eV per atom and volumes by 1% on average. Its competing phases and elements may have used any of our builds. Put on one zero, their energies agreed within 0.13 meV per atom in nine of ten, but about one magnetic run in fifty ended in another state."}, "notes": ["A learned potential took the relaxation's first steps, and DFT finished it. No distortion of lower symmetry was looked for, except any that an order of spins or orbitals brings, so the crystal may be unstable against one.", "The hull is built from a list of measured and predicted phases of these elements, in the same method. Most of those were relaxed by a learned potential and then loosely by DFT, which in a few left the potential's cell as it was.", "The energies of the metals with a U, and of O₂, F₂ and Cl₂, each have a shift that is fitted to measured formation enthalpies.", "A label such as P1 counts that element's sites, in the structure's order.", "The crystal's structure is within 0.1 Å of space group R-3c.", "The formation energy is relative to Cr's fitted energy, V's fitted energy, black P (measured enthalpies usually start from red P or else from white P, which lies higher) and O₂'s fitted energy.", "In our tests on oxides, the gap in r²SCAN with a U missed measured ones by 0.5 eV on average, and was about as often too wide as too narrow.", "r²SCAN+U can choose the wrong magnetic order, or give one to a crystal that really has none.", "With a U, an order of the d orbitals can distort a crystal far more than it really does."], "caution": "Some of these results are doubtful; see the notes after them.", "structure": {"cell": {"a": 14.31, "b": 8.533, "c": 8.261, "beta": 122.99}, "sites": [["Cr", "4c", 0.25, 0.25, 0], ["V", "8f", 0.1099, 0.2498, 0.1442], ["P", "4e", 0, 0.5457, 0.25], ["P", "8f", 0.1469, 0.1023, 0.5466], ["O", "8f", 0.034, 0.142, 0.5046], ["O", "8f", 0.0566, 0.448, 0.1757], ["O", "8f", 0.0947, 0.344, 0.9039], ["O", "8f", 0.1653, 0.1605, 0.3934], ["O", "8f", 0.1733, 0.0781, 0.0611], ["O", "8f", 0.2317, 0.1698, 0.7527]], "relaxed_in": "r²SCAN+U (U = 1 eV on Cr and 1 eV on V)", "before_relaxation": {"source": "a calculated one from the Materials Project", "space_group": "R-3c", "cell": {"a": 8.605, "c": 20.985}, "sites": [["Cr", "6b", 0, 0, 0], ["V", "12c", 0, 0, 0.1436], ["P", "18e", 0.2931, 0, 0.25], ["O", "36f", 0.0004, 0.1958, 0.1893], ["O", "36f", 0.0177, 0.1818, 0.9226]]}}, "values": {"formation_energy_eV_per_atom": -2.479, "energy_above_hull_meV_per_atom": 60, "band_gap_eV": 0.95, "gap_is_direct": false, "least_direct_gap_eV": 0.99, "density_g_per_cm3": 3.44, "volume_Å3_per_atom": 11.75, "magnetic_order": "antiferromagnetic", "kind_of_order_is_decided_in_this_method": true, "net_moment_μB_per_formula_unit": 0.0, "dimensions_of_bonding": 3, "is_polar": false, "nearest_neighbours_Å": {"P–O": 1.49, "V–O": 1.92, "Cr–O": 2.03}, "neighbours": {"Cr": "6 O (2 at 2.03, 2 at 2.05 and 2 at 2.07 Å) [CrO₆ octahedron, angles 76 to 104°]", "V": "6 O at 1.92 to 2.06 Å [VO₆ octahedron, angles 77 to 100°]", "P1 and P2": "4 O at 1.49 to 1.57 Å", "O1, O2 and O4": "1 P at 1.49 to 1.51 Å and 1 V at 1.92 to 1.96 Å (P–O–V 151 to 152°)", "O3, O5 and O6": "1 P at 1.57 Å, 1 V at 2.03 to 2.06 Å and 1 Cr at 2.03 to 2.07 Å"}, "shortest_distances_of_other_pairs_Å": {"Cr–V": 2.83}, "lowest_mixture_of_other_formulas": [{"formula": "VPO4", "space_group": "Cmcm", "share_of_atoms": 0.667, "formation_energy_eV_per_atom": -2.574, "structure_is_from": "the Materials Project"}, {"formula": "CrPO4", "space_group": "Imma", "share_of_atoms": 0.333, "formation_energy_eV_per_atom": -2.47, "structure_is_from": "the Materials Project"}], "energy_above_that_mixture_meV_per_atom": 60}, "notes_on_the_results": {"notes": ["The crystal's relaxation began in space group R-3c with 36 atoms in the primitive cell, and didn't keep that symmetry.", "Through its 6 O, Cr shares faces with 2 V, and corners with 6 P. Through its 6 O, V shares a face with 1 Cr, and corners with 6 P. Through its 4 O, each P shares corners with 2 Cr and 4 V.", "No other structure of this formula was found to lie lower.", "Occupations of the d shells' natural orbitals, out of 1 for each spin, with U = 1 eV on Cr and 1 eV on V: Cr, majority 0.98 × 2, 0.97, 0.28, 0.27 and minority 0.21 × 2, 0.09, 0.08, 0.07; V, majority 0.98, 0.97, 0.23, 0.21, 0.14 and minority 0.20, 0.19, 0.11, 0.08, 0.07.", "The electrons with a U may settle in several states, and this is the lowest that a search found in this cell. The orbitals with a U have less symmetry than the starting structure, and the atoms were free to follow.", "The band gap is indirect, from the zone-boundary point k = (0.5, 0.5, 0) to the zone-boundary point k = (1, 0, 0). The least direct gap lies at the zone-boundary point k = (0.5, 0.5, −0.5). Here k is in the reciprocal axes of the conventional cell."]}, "run_times": {"relaxation_and_ground_state": ["The learned potential PET-OMat, first guess at the structure, which DFT may not use (36 atoms): 15 s on 4 vCPUs (AMD EPYC).", "r²SCAN+U single point (36 atoms, 3×3×3 k-mesh, spin-polarised): 56 s on 4 vCPUs (AMD EPYC).", "r²SCAN+U search for the lowest filling of the orbitals, 3 runs (36 atoms, spin-polarised, light settings): from 22 s (6 k-points) to 24 min (9 k-points) on 4 vCPUs, summing to 32 min.", "r²SCAN+U single point, 4 runs (36 atoms, 3×3×3 k-mesh): from 15 s (light settings) to 2.7 min (spin-polarised) on 4 vCPUs, summing to 5.2 min.", "r²SCAN+U single point, 24 runs (spin-polarised): from 11 s (36 atoms, 3×3×3 k-mesh, light settings) to 34 s (36 atoms, 128 k-points) on 16 vCPUs, summing to 8.5 min.", "r²SCAN+U relaxation, 8 runs (36 atoms, spin-polarised): from 37 s (50 k-points, 7 steps) to 2.0 min (48 k-points, 10 steps) on 16 vCPUs, summing to 8.7 min.", "r²SCAN+U single point with band energies, 2 runs (36 atoms, 105 k-points, spin-polarised): 1.9 min (bands at 117 k-points) and 2.2 min (bands at 203 k-points) on 16 vCPUs.", "Together these used 8.2 vCPU-hours."]}}